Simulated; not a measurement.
{"formula": "PtS2", "space_group": "R-3m", "property": "large polarons", "method": {"name": "r²SCAN+rVV10, by Fröhlich's model and Feynman's solution of it, from the band masses, the Born charges and the vibrations at Γ, with the response to a field in r²SCAN", "program": "dft", "known_error": "In our tests on six simple semiconductors and halides, the electrons' coupling lay within 20% of the value that follows from measurements in five (listed by Devreese, arXiv:cond-mat/0004497) and was half of it in CuCl (whose measured phonon we took from memory), and holes, edges of d or f bands and compounds of Pb, Bi or Po weren't tested."}, "notes": ["Spin–orbit coupling is left out. Where an edge is made of the levels of Pt, other than s levels, it can change that carrier's mass severalfold, and the other values change with the mass.", "Masses are in electron masses, at the polar phonons' energy from each band edge, and α is the Fröhlich coupling. The model leaves out short-range forces, which can trap a carrier whatever its α.", "Here k is in the reciprocal vectors of the cell that is given.", "The remaining notes are on the crystal's structure and ground state.", "The gap in r²SCAN+rVV10 is typically 20 to 30% too narrow, by our tests."], "caution": "Some of these results are doubtful; see the notes after them.", "values": {"electron_frohlich_coupling": 0.077, "electron_polaron_binding_meV": 3.2, "electron_polaron_mass_m_e": 0.51, "hole_frohlich_coupling": 0.115, "hole_polaron_binding_meV": 4.7, "hole_polaron_mass_m_e": 1.2, "mean_longitudinal_polar_phonon_meV": 41}, "structure": {"cell": {"a": 3.529, "c": 16.569}, "sites": [["Pt", "3a", 0, 0, 0], ["S", "6c", 0, 0, 0.2583]], "relaxed_in": "r²SCAN+rVV10", "starting_structure": "a calculated one from the Open Quantum Materials Database"}, "ground_state": {"method": "r²SCAN+rVV10", "program": "dft", "energy_above_hull_meV_per_atom": 9, "magnetic_order": "none"}, "notes_on_the_results": {"notes": ["ε∞ is 11.25 and ε₀ is 12.1, and 1/ε∞ − 1/ε₀, as a mean over directions, is 0.00575. The longitudinal polar modes that screen most lie at about 41 meV.", "Electrons, at a point near k = (0.25, 0.25, 0): the conductivity mass is 0.50, and α uses ⟨√m⟩² = 0.55. Summed over the polar modes, α is 0.08, and with a mean phonon of 41 meV the length √(ħ/2mω) is 13.1 Å. The polaron is bound by 3.2 meV, and its mass is 0.51. With the band's anisotropy, the coupling adds to the polaron's mass, to first order, as α = 0.09 would in a round band. By direction and band, the masses run from about 0.29 to 0.98 or more, so one mass stands for them only roughly. Another valley at a point near k = (0.26, 0, 0.93), 0.07 eV further from the gap, is left out.", "Holes, at a point near k = (0.17, 0, 0.67): the conductivity mass is 1.1, and α uses ⟨√m⟩² = 1.2. Summed over the polar modes, α is 0.11, and with a mean phonon of 41 meV the length √(ħ/2mω) is 8.8 Å. The polaron is bound by 4.7 meV, and its mass is 1.2. With the band's anisotropy, the coupling adds to the polaron's mass, to first order, as α = 0.14 would in a round band. By direction and band, the masses run from about 0.46 to 2.2 or more, so one mass stands for them only roughly.", "Each band within 0.12 eV of an edge is calculated out to 0.4 Å⁻¹ from it, and interpolated smoothly between the calculated directions. The conductivity mass is from the carriers' mean squared speed in those bands, by Boltzmann's weights. Their kT is set to two fifths of the phonons' energy, so that a parabolic band's current would be carried at that energy.", "For the coupling and the range of masses, a band is taken as a parabola in each direction, which understates α and the polaron's mass where it flattens further out. Where it doesn't reach the phonons' energy, the parabola is fitted where it comes nearest to that, and is rough. In the coupling, a split-off band counts by its Boltzmann factor at 300 K, or is left out if it's over 0.04 eV away and flat in some direction. A polaron's mass is the conductivity mass times the factor that Feynman's whole solution gives for the ellipsoid that best fits its band.", "With so narrow a calculated gap, ε∞ and a light band's mass can be far off, and the polarons' values with them.", "The remaining notes are on the crystal's structure and ground state.", "The crystal lies 9 meV per atom above another structure of this formula, a measured one (COD 1541044) in space group P-3m1."]}, "run_times": {"this_property": ["r²SCAN+rVV10 finite-difference Γ-point phonons with their ground state (3 atoms, 392 k-points): 11 s on 16 vCPUs (AMD EPYC).", "r²SCAN DFPT permittivity and Born charges with their ground state (3 atoms, 392 k-points, further k-points of its own for the field's response): 21 s on 4 vCPUs (AMD EPYC).", "r²SCAN+rVV10 single point with band energies, 5 runs (3 atoms, 196 k-points): from 4 s (bands at 11 k-points) to 8 s (bands at 197 k-points) on 4 vCPUs (AMD EPYC), summing to 28 s.", "Together these used 6.2 vCPU-minutes."]}}